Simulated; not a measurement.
{"formula": "PdCu9Au2", "space_group": "P4/mmm", "property": "orbital make-up of the electronic states", "method": {"name": "r²SCAN, with Löwdin's projections of the states", "program": "our DFT code", "known_error": "In our tests on 61 crystals, our DFT code and VASP agreed within 0.05 eV on a centre and 1 point on a share nine times in ten, but another choice of orbitals often changes a share by 10 to 60% of itself, and typically moves a centre by 0.1 eV, or by 0.3 for an early metal's d and 0.7 for a metal's p."}, "notes": ["Our DFT code projects the states on free atoms' orbitals, made orthogonal by Löwdin's method, and our own script averages over energy, so counts and shares are approximate.", "A shell's centre is the mean energy of the middle 80% of its filled states, over all its element's atoms, and its marks are the means around their 10% and 90% points. Its count includes its share of the bonds, so a formally empty shell has one too.", "Energies are from the Fermi level, and states are counted down to −12 eV. A shell may have gaps between its marks, so its centre is a mean and needn't be a level. Weight in a distant band can pull a mark far out, and the centre too.", "Densities of states are of both spins, and are converged to about 5%, except beside narrow peaks and in dips. Those at the Fermi level are averaged over about 0.1 eV, so beside a steep edge they take in its tail.", "These states are calculated without spin–orbit coupling, which would split Au 5d."], "caution": "Some of these results are doubtful; see the notes after them.", "values": {"filled_shells": {"Pd 4d": {"electrons_per_atom": 9.5, "centre_eV": -3.15, "lower_mark_eV": -5.0, "upper_mark_eV": -1.2}, "Cu 3d": {"electrons_per_atom": 9.8, "centre_eV": -2.67, "lower_mark_eV": -4.3, "upper_mark_eV": -1.5}, "Au 5d": {"electrons_per_atom": 9.7, "centre_eV": -5.26, "lower_mark_eV": -6.5, "upper_mark_eV": -2.3}}, "states_at_the_fermi_level_per_eV_per_atom": 0.22, "mean_states_per_eV_per_atom_in_ranges_from_the_fermi_level": {"−1.5 to 0 eV": 0.64, "−0.3 to 0 eV": 0.24, "0 to 0.3 eV": 0.21, "0 to 1.5 eV": 0.26}, "shares_at_the_fermi_level_percent": {"Cu 3d": 27, "Pd 4d": 5, "Au 5d": 4, "the rest": 65}, "states_at_the_fermi_level_per_eV_per_atom_of_its_element": {"Pd 4d": 0.13, "Cu 3d": 0.076, "Au 5d": 0.052}}, "structure": {"cell": {"a": 3.715, "c": 11.125}, "sites": [["Pd", "1a", 0, 0, 0], ["Cu", "1c", 0.5, 0.5, 0], ["Cu", "2e", 0, 0.5, 0.5], ["Cu", "2h", 0.5, 0.5, 0.3303], ["Cu", "4i", 0, 0.5, 0.1622], ["Au", "2g", 0, 0, 0.3311]], "relaxed_in": "r²SCAN", "starting_structure": "a calculated one from the Alexandria database"}, "ground_state": {"method": "r²SCAN", "program": "our DFT code", "energy_above_hull_meV_per_atom": 0, "magnetic_order": "none"}, "notes_on_the_results": {"notes": ["Within 1.5 eV of the Fermi level the density of states, per eV and atom and averaged over about 0.1 eV, is highest (2.31) at the lower end of that range. Within 1.5 eV of the Fermi level it is lowest (0.20) at +0.10 eV.", "The rest of the states lies in shells that aren't named, such as most elements' outer s, or in no orbital, as between the atoms. At the Fermi level it is so large that the named shells are a poor description. Most metals' empty p shells aren't projected on, so their neighbours' counts and shares take in part of that weight."]}, "run_times": {"this_property": ["Our DFT code, r²SCAN single point with density of states (12 atoms, 400 k-points, 1,944-point k-mesh for the density of states): 34 s on 16 vCPUs (AMD EPYC)."]}}